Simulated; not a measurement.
{"formula": "SrPtAuBi2", "space_group": "P2_1/m", "property": "electric field gradients and quadrupole couplings", "method": {"name": "r²SCAN+rVV10", "program": "dft", "known_error": "These runs use's own PAW data, which differ from the ground state's."}, "notes": ["Spin–orbit coupling is left out, which can move the gradients at and beside Pt, Au and Bi. In our tests it moved some heavy elements' by next to nothing, and Bi's in Bi₂Se₃ by over half.", "We haven't compared a gradient at Pt with measurement, so the known error doesn't cover it."], "caution": "Some of these results are doubtful; see the notes after them.", "values": {"sites": {"Sr": {"Vzz_1e21_V_per_m2": 1.12, "asymmetry": 0.67, "isotope": "87Sr", "quadrupole_coupling_size_MHz": 8.26, "highest_NQR_line_MHz": 1.33}, "Pt": {"Vzz_1e21_V_per_m2": -5.98, "asymmetry": 0.57}, "Au": {"Vzz_1e21_V_per_m2": 4.78, "asymmetry": 0.55, "isotope": "197Au", "quadrupole_coupling_size_MHz": 63.3, "highest_NQR_line_MHz": 33.2}, "Bi1": {"Vzz_1e21_V_per_m2": -11.9, "asymmetry": 0.0, "Vzz_axis": "at 36° to its shortest bond (to Pt)", "isotope": "209Bi", "quadrupole_coupling_size_MHz": 121, "highest_NQR_line_MHz": 20.2}, "Bi2": {"Vzz_1e21_V_per_m2": -26.2, "asymmetry": 0.54, "Vzz_axis": "at 60° to its shortest bond (to Pt)", "isotope": "209Bi", "quadrupole_coupling_size_MHz": 267, "highest_NQR_line_MHz": 43.4}}}, "structure": {"cell": {"a": 4.983, "b": 4.782, "c": 11.008, "beta": 92.09}, "sites": [["Sr", "2e", 0.2112, 0.25, 0.2483], ["Pt", "2e", 0.2524, 0.25, 0.6227], ["Au", "2e", 0.8287, 0.25, 0.9993], ["Bi", "2e", 0.3209, 0.25, 0.8663], ["Bi", "2e", 0.7466, 0.25, 0.5044]], "relaxed_in": "r²SCAN+rVV10", "starting_structure": "a calculated one from the Open Quantum Materials Database"}, "ground_state": {"method": "r²SCAN+rVV10", "program": "dft", "energy_above_hull_meV_per_atom": 47, "magnetic_order": "none"}, "notes_on_the_results": {"notes": ["The gradients are for atoms at rest. Vzz is the tensor's principal value of largest size. A coupling is the size of eQVzz/h, for the isotope's tabulated quadrupole moment Q (Stone, IAEA, INDC(NDS)-0833, 2021, and for Bi arXiv:2503.19488). A site's number counts its element's sites in the structure's order.", "By Löwdin's projections in the DFT code, Bi1's p orbital along the axis of Vzz holds 1.20 electrons, and the two across it 1.19 each on average; Bi2's p orbital along the axis of Vzz holds 1.20 electrons, and the two across it 1.03 each on average. These counts move charge from anions to cations, so they compare only between sites with like neighbours, and to about 0.03 electron. In our tests an imbalance of under 0.2 electron followed the gradient poorly.", "The gradient at Pt is what is left of large parts that cancel.", "The gradient at Au is less sure than the known error says. Those of linear gold(I) were 11 to 38% too small, and those of square-planar gold(III) up to 1.9 mm/s off, most of all where the measured one is near zero.", "At Sr, Pt and Au, a coarser mesh of k-points may change the gradient by up to a quarter, or by 0.04 × 10²¹ V/m² where it is small."]}, "run_times": {"this_property": ["r²SCAN+rVV10 single point with electric field gradients (10 atoms, 1,560 k-points): 63 s on 16 vCPUs (Intel Xeon).", "r²SCAN+rVV10 single point with electric field gradients on a coarser k-mesh as a check (10 atoms, 726 k-points): 2.7 min on 4 vCPUs (Intel Xeon).", "r²SCAN+rVV10 single point (10 atoms, 360 k-points): 23 s on 16 vCPUs (AMD EPYC).", "Together these used 34 vCPU-minutes."]}}